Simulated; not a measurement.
{"formula": "CaCu2O4", "space_group": "Pmna", "property": "Bader charges", "method": {"name": "r²SCAN, with Bader's analysis of the density", "program": "our DFT code", "known_error": "In our tests on over 100 crystals, our DFT code's and VASP's mean charges of an element differed by 0.01 e in the median, and by about 0.3 e at most, in perchlorates, where our DFT code's match a calculation with all the electrons."}, "notes": ["A Bader charge is not an oxidation state: in a salt it's usually smaller, and in an alloy it also counts how the atoms share the space.", "Our own script averages the atoms' charges, and gives any maximum of the density on a bond between two like atoms of a non-metal or metalloid to those atoms.", "The remaining notes are on the crystal's structure and ground state.", "In our tests on oxides and fluorides of Cu or Ag that is beyond divalent, the gap in r²SCAN was typically 45 to 65% narrower than HSE06's, which may itself be too wide."], "values": {"mean_charges_e": {"Ca": 1.63, "Cu": 1.26, "O": -1.04}, "mean_basin_volumes_Å3": {"Ca": 11.4, "Cu": 10.8, "O": 13.0}}, "structure": {"cell": {"a": 5.255, "b": 3.939, "c": 8.232}, "sites": [["Ca", "2a", 0, 0, 0], ["Cu", "4h", 0, 0.3242, 0.3596], ["O", "4f", 0.2681, 0.5, 0], ["O", "4g", 0.25, 0.0998, 0.25]], "relaxed_in": "r²SCAN", "starting_structure": "a calculated one from the Alexandria database"}, "ground_state": {"method": "r²SCAN", "program": "our DFT code", "energy_above_hull_meV_per_atom": 47, "magnetic_order": "none"}, "notes_on_the_results": {"notes": ["The remaining notes are on the crystal's structure and ground state.", "The crystal lies 47 meV per atom above another structure of this formula, one from the Materials Project in space group I4_1/a."]}, "run_times": {"this_property": ["Our DFT code, r²SCAN single point with Bader charges (14 atoms, 210 k-points): 18 s on 4 vCPUs (AMD EPYC)."]}}